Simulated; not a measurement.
{"formula": "SrAg2Se2", "space_group": "P-3m1", "property": "electric field gradients and quadrupole couplings", "method": {"name": "r²SCAN+rVV10", "program": "dft", "known_error": "In our tests on 74 crystals, 83 quadrupole couplings of various elements lay typically 10% from the measured ones, and within 25% four times in five, though small ones can be far off."}, "notes": ["The gradients are for atoms at rest. Vzz is the tensor's principal value of largest size. A coupling is the size of eQVzz/h, for the isotope's tabulated quadrupole moment Q (Stone, IAEA, INDC(NDS)-0833, 2021).", "The remaining notes are on the crystal's structure and ground state.", "r²SCAN+rVV10 puts Cu's and Ag's filled d levels too high, so such a compound's gap is typically 0.6 to 1.1 eV too narrow, and can close."], "structure": {"cell": {"a": 4.41, "c": 7.231}, "sites": [["Ag", "2d", "1/3", "2/3", 0.3822], ["Sr", "1a", 0, 0, 0], ["Se", "2d", "1/3", "2/3", 0.76]], "relaxed_in": "r²SCAN+rVV10", "starting_structure": "a calculated one, made by putting other elements into a structure from the Materials Project or the Crystallography Open Database and relaxing it with the learned potential PET-OMat"}, "values": {"sites": {"Ag": {"Vzz_1e21_V_per_m2": -0.39, "asymmetry": 0.0}, "Sr": {"Vzz_1e21_V_per_m2": 0.5, "asymmetry": 0.0, "Vzz_axis": "along c", "isotope": "87Sr", "quadrupole_coupling_size_MHz": 3.72, "highest_NQR_line_MHz": 0.62}, "Se": {"Vzz_1e21_V_per_m2": 2.36, "asymmetry": 0.0}}}, "ground_state": {"method": "r²SCAN+rVV10", "program": "dft", "energy_above_hull_meV_per_atom": 12, "magnetic_order": "none"}, "run_times": {"this_property": ["r²SCAN+rVV10 single point with electric field gradients (5 atoms, 375 k-points): 9 s on 4 vCPUs (AMD EPYC)."]}}